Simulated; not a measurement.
{"formula": "NiRhCu", "space_group": "P2_1/m", "property": "orbital make-up of the electronic states", "method": {"name": "r²SCAN, with Löwdin's projections of the states", "program": "our DFT code", "known_error": "In our tests on 61 crystals, our DFT code and VASP agreed within 0.05 eV on a centre and 1 point on a share nine times in ten, but another choice of orbitals often changes a share by 10 to 60% of itself, and typically moves a centre by 0.1 eV, or by 0.3 for an early metal's d and 0.7 for a metal's p."}, "notes": ["Our DFT code projects the states on free atoms' orbitals, made orthogonal by Löwdin's method, and our own script averages over energy, so counts and shares are approximate.", "A shell's centre is the mean energy of the middle 80% of its filled states, over all its element's atoms, and its marks are the means around their 10% and 90% points. Its count includes its share of the bonds, so a formally empty shell has one too.", "Energies are from the Fermi level, and states are counted down to −12 eV. A shell may have gaps between its marks, so its centre is a mean and needn't be a level. Weight in a distant band can pull a mark far out, and the centre too.", "Densities of states are of both spins, and are converged to about 5%, except beside narrow peaks and in dips. Those at the Fermi level are averaged over about 0.1 eV, so beside a steep edge they take in its tail.", "The rest of the states lies in shells that aren't named, such as most elements' outer s, or in no orbital, as between the atoms. Most metals' empty p shells aren't projected on, so their neighbours' counts and shares take in part of that weight.", "The remaining notes are on the crystal's structure and ground state.", "r²SCAN can give a metal moments that are too large, or that the real one lacks, and can choose the wrong order."], "values": {"filled_shells": {"Ni 3d": {"electrons_per_atom": 8.8, "centre_eV": -2.07, "lower_mark_eV": -4.1, "upper_mark_eV": -0.6}, "Rh 4d": {"electrons_per_atom": 8.3, "centre_eV": -2.98, "lower_mark_eV": -5.3, "upper_mark_eV": -0.6}, "Cu 3d": {"electrons_per_atom": 9.7, "centre_eV": -2.78, "lower_mark_eV": -4.3, "upper_mark_eV": -1.3}}, "states_at_the_fermi_level_per_eV_per_atom": 0.86, "mean_states_per_eV_per_atom_in_ranges_from_the_fermi_level": {"−1.5 to 0 eV": 1.56, "−0.3 to 0 eV": 0.95, "0 to 0.3 eV": 0.81, "0 to 1.5 eV": 0.59}, "shares_at_the_fermi_level_percent": {"Ni 3d": 43, "Rh 4d": 39, "Cu 3d": 8, "the rest": 10}, "states_at_the_fermi_level_per_eV_per_atom_of_its_element": {"Ni 3d": 1.11, "Rh 4d": 1.01, "Cu 3d": 0.2}}, "structure": {"cell": {"a": 4.419, "b": 2.612, "c": 6.295, "beta": 90.73}, "sites": [["Ni", "2e", 0.0843, 0.25, 0.1648], ["Rh", "2e", 0.4083, 0.25, 0.8322], ["Cu", "2e", 0.7575, 0.25, 0.5065]], "relaxed_in": "r²SCAN", "starting_structure": "a calculated one from the Alexandria database"}, "ground_state": {"method": "r²SCAN", "program": "our DFT code", "energy_above_hull_meV_per_atom": 45, "magnetic_order": "ferromagnetic"}, "notes_on_the_results": {"notes": ["Within 1.5 eV of the Fermi level the density of states, per eV and atom and averaged over about 0.1 eV, is highest (2.11) at the lower end of that range. Within 1.5 eV of the Fermi level it is lowest (0.31) at the upper end of that range."]}, "run_times": {"this_property": ["Our DFT code, r²SCAN single point with density of states (6 atoms, 672 k-points, 4,125-point k-mesh for the density of states, spin-polarised): 69 s on 16 vCPUs (AMD EPYC)."]}}